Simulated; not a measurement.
{"subject": "A step of wet etching: the Ge–H bond of Ge(SiH₃)₂(OH)–H, attacked in water by HO₂⁻, as an oxidant, with 3 further water molecules", "context": "The cluster is a free molecule that stands for one site of SiGe, with no lattice to hold it. The etchant is met in the SC-1 clean. Clusters and etchants are crossed systematically, so this needn't be a workable etch, and one step's rate isn't a film's etch rate.", "cluster_smiles": "[OH][Ge:1]([SiH3])([SiH3])[H:2]", "etchant_smiles": "[O-:3][OH:4]", "numbered_atoms": "1 is the centre, 2 leaves it, and 3 or an atom like it attacks, and parts from 4. Protons on N, O, S and halogens are free to move, so the names are of the starting forms.", "total_charge": -1, "method": {"search": "A learned potential (OrbMol-v2), with a correction for the solvent that we fitted to DFT, searched at random for the complexes, intermediates and saddles, with protons passing directly or by way of the other molecules. It kept only paths on which the named etchant breaks the named bond, though a water may bind the centre too, and which leave the cluster's other bonds whole. So an attack by another of the molecules, on another bond or on a capping group may be faster. Most of that search ran on a quicker network that we taught to copy the potential, which then refined the lowest. A further search sought only a 1,2-shift, in which the oxidant's O binds one end of the bond, and the other end moves on to it as the oxidant splits. All structures are closed shells, so no path by way of radicals, or of the solid's own electrons and holes, was searched.", "structures_and_vibrations": "B3LYP-D4 in PySCF, in a C-PCM continuum of water with SMD's radii (but at least 2 Å for metals), then converged the lowest candidates, followed each saddle downhill to both its ends by relaxations in short steps, and gave the vibrations, by differences of its forces. Its basis is def2-SVP on H to F, and def2-TZVP on heavier atoms without the main groups' f functions, with diffuse functions on N, chalcogens and halogens. Every structure, vibration and energy here is from DFT or beyond. ", "energies": "Final energies are single points by PySCF, in the def2-TZVPD basis with density fitting, in SMD's continuum of water at 25 °C, with SMD18's radii for Br and I and at least 2 Å for each metal. Elements past Kr have def2's scalar-relativistic core potentials, and there is no other relativity, no spin–orbit coupling and no counterpoise correction. The second continuum is C-PCM, with 1.2 times the van der Waals radii (1.32 Å for H, and at least 2.4 Å for metals) and no surface tensions. The values in a vacuum are on the same structures. There most ions with two or more negative charges don't bind their last electrons, which only the basis holds in. CCSD(T) is a composite estimate of its basis limit in a vacuum, with ωB97M-V's solvation energy added: Hartree–Fock in quadruple zeta, MP2's correlation extrapolated from triple and quadruple zeta (both by PySCF), and Psi4's DLPNO-CCSD(T) less its local MP2 in triple zeta, with its normal cut-offs, but for a tight one on pairs and looser ones on triples. The bases are jun-cc-pV(n+d)Z for H, B to F and Al to Cl, cc-pwCVnZ for the d block, and aug-cc-pwCVnZ less its highest diffuse shell for the heavier p block, with core potentials from Cu on. The d block's outer cores and the heavier p block's d shells are correlated, and other cores are frozen. On 14 small reactions of ours, the local approximation was 0.014 eV (0.6% of their mean size) from canonical CCSD(T) on average, and at most 0.04 eV (3%), and bound every complex a little too weakly.", "charges_and_bond_orders": "Charges, Wiberg's bond orders (both in intrinsic atomic orbitals) and frontier levels are ωB97M-V's in SMD. Atoms are numbered by their lines in that point's own structure, and angles are in degrees.", "free_energies": "A free energy adds to each method's energy the zero-point and thermal terms of a rigid rotor and harmonic oscillator, with Grimme's free-rotor entropy for soft modes, at 1 mol/L. Each state is the lowest arrangement that was found for it, with no symmetry number or entropy of conformers, so values are for one bond. Changes of conformer and of hydrogen bonds, the moves of protons away from an intermediate's centre or within the reactants' and products' complexes, and a metal's uptake of water are all taken to be fast.", "barriers_and_rates": "The barrier is the largest rise in free energy along the path, from the separate reactants, their complex, or any intermediate that is reached before that rise's top. B3LYP-D4, with estimated thermal terms, judges which minima off the path are so reached. But where such a minimum seemed deep enough to raise the barrier, and its way in lay within about 30 kJ/mol of that top, ωB97M-V at 25 °C settles it for all methods. Every method's barrier is along the path that is lowest by ωB97M-V, which needn't be its own lowest. Rates are Eyring's, with no tunnelling or recrossing. The continuum is that of pure water at 25 °C at every temperature, which is a rough stand-in for a hot or concentrated bath, and its own entropy is counted in the energy. Bringing molecules together costs a gas's entropy here, so a barrier from the separate reactants probably grows too fast with temperature, by roughly 15 kJ/mol in 100 K, and these rates give no reliable activation energy."}, "known_errors": "These calculations missed their check against measurements, in every method. On 31 measured rates of molecules in water, ωB97M-V's barriers are 13 kJ/mol (17%) off on average, which is over a hundredfold in rate. It orders 49 of 53 clearly different pairs of molecules' rates rightly, but its differences are about as far off as the measured ones are large. Against 19 etch rates of Si, Ge and their compounds, each taken as one site's barrier, it's 27 kJ/mol (30%) off, and orders only 16 of 21 clear pairs rightly, so it doesn't predict selectivities. Its 22 activation energies are 30 kJ/mol (51%) too low on average. No molecule tested an oxidation, fluoride's attack on Si, or any bond of Si or Ge but Si–O, and nothing tested HfO₂, ZrO₂, a low-k film or any III–V compound but AlN. For bonds of Ge, ωB97M-V rightly makes SiGe slower than Si in TMAH, but with a barrier 40 kJ/mol (46%) too high. That of Ge in H₂O₂ is 57 (83%) too high, which wrongly makes it slower than Si there, though it really etches far faster. In our oxidations by peroxides, ωB97M-V is on average 14 kJ/mol (about 12% of the barrier) above CCSD(T) at 100 highest saddles whose O–O is over 1.7 Å, by up to 49, but on average level with it at 292 shorter ones. So a barrier with a long O–O is probably too high, and its choice between two mechanisms with unlike O–O lengths is unreliable. The products' complex is the lowest oxidised form that was found, which may lie further steps beyond the last saddle. In our own tests, three new searches in place of the one, with an earlier and less thorough way of following them up, moved 102 barriers by 4 kJ/mol (6%) on average, 13 of them by over 10, and by at most 26. Converging and vibrating the structures again in a triple-zeta basis on every atom moved 21 smaller cases' barriers by 1.2 kJ/mol (1.4%) on average, and by at most 4. The forces leave out the grid's response. Adding it, on a finer grid, moved 34 structures' free energies by 0.3 kJ/mol on average (0.4% of a typical barrier), and by at most 3.", "separate_reactants": {"about": "The zero of every level is the cluster alone at 1 mol/L, and the etchant together with its waters at 1 mol/L, each in the continuum. The etchant's waters are arranged as in a further search, for forms with fewer hydrogen bonds, whose softer vibrations lower the free energy. ", "cluster": {"centre": "Ge2", "centre's_charge": 0.5, "centre's_neighbours": [{"atoms": "Ge2–H6", "group": "H, which leaves", "length_ang": 1.542, "bond_order": 0.95, "charge": -0.08}, {"atoms": "Ge2–O1", "group": "OH", "length_ang": 1.845, "bond_order": 0.73, "charge": -0.89, "hydrogen_bonds_accepted": 0, "angle_from_the_leaving_atom": 101}, {"atoms": "Ge2–Si3", "group": "SiH₃", "length_ang": 2.402, "bond_order": 0.96, "charge": 0.42, "angle_from_the_leaving_atom": 112}, {"atoms": "Ge2–Si4", "group": "SiH₃", "length_ang": 2.402, "bond_order": 0.96, "charge": 0.42, "angle_from_the_leaving_atom": 112}], "highest_filled_eV": -9.269, "lowest_empty_eV": 0.856}, "etchant_with_its_waters": {"molecules": "HO₂⁻ + 3 H₂O", "highest_filled_eV": -8.871, "imaginary_modes_counted_as_real_per_cm": ["54i"]}}, "mechanism": "oxidation in one step", "lowest_path_found": [{"point": "the reactants' complex", "molecules": "GeSi₂H₈O + HO₂⁻ + 3 H₂O", "energy_without_thermal_terms_by_ωB97M-V_kJ_per_mol": -30.4, "centre": "Ge2", "centre's_charge": 0.48, "centre's_neighbours": [{"atoms": "Ge2–H5", "group": "H, which leaves", "length_ang": 1.546, "bond_order": 0.94, "charge": -0.09}, {"atoms": "Ge2–O1", "group": "OH", "length_ang": 1.838, "bond_order": 0.74, "charge": -0.87, "hydrogen_bonds_accepted": 1, "angle_from_the_leaving_atom": 106}, {"atoms": "Ge2–Si3", "group": "SiH₃", "length_ang": 2.399, "bond_order": 0.97, "charge": 0.42, "angle_from_the_leaving_atom": 111}, {"atoms": "Ge2–Si4", "group": "SiH₃", "length_ang": 2.399, "bond_order": 0.97, "charge": 0.42, "angle_from_the_leaving_atom": 111}], "imaginary_modes_counted_as_real_per_cm": ["3i"]}, {"point": "saddle 1", "what": "Between the two ends of its descents, Ge2–O7 forms, H5–O7 forms, Ge2–H5 breaks, O6–O7 breaks and H11 moves from O1 to O6.", "unstable_mode_per_cm": "815i", "that_mode_mostly_changes": ["H5–O7"], "energy_without_thermal_terms_by_ωB97M-V_kJ_per_mol": 59.8, "centre": "Ge2", "centre's_charge": 0.65, "centre's_neighbours": [{"atoms": "Ge2–H5", "group": "H, which leaves", "length_ang": 1.731, "bond_order": 0.53, "charge": -0.12}, {"atoms": "Ge2–O1", "group": "OH", "length_ang": 1.91, "bond_order": 0.58, "charge": -0.89, "hydrogen_bonds_accepted": 1, "angle_from_the_leaving_atom": 144}, {"atoms": "Ge2–Si3", "group": "SiH₃", "length_ang": 2.399, "bond_order": 0.94, "charge": 0.4, "angle_from_the_leaving_atom": 99}, {"atoms": "Ge2–Si4", "group": "SiH₃", "length_ang": 2.406, "bond_order": 0.93, "charge": 0.38, "angle_from_the_leaving_atom": 96}, {"atoms": "Ge2–O7", "group": "O(O)", "length_ang": 1.909, "bond_order": 0.56, "charge": -0.55, "hydrogen_bonds_accepted": 1, "angle_from_the_leaving_atom": 55}], "other_changing_bonds": [{"atoms": "H5–O7", "length_ang": 1.677, "bond_order": 0.25}, {"atoms": "O6–O7", "length_ang": 1.739, "bond_order": 0.68}]}, {"point": "the products' complex", "molecules": "GeSi₂H₇O₂⁻ + 4 H₂O", "energy_without_thermal_terms_by_ωB97M-V_kJ_per_mol": -420.3, "centre": "Ge2", "centre's_charge": 0.83, "centre's_neighbours": [{"atoms": "Ge2–H5", "group": "H(O), which leaves", "length_ang": 4.245, "bond_order": 0, "charge": 0.4}, {"atoms": "Ge2–O1", "group": "OH", "length_ang": 1.856, "bond_order": 0.68, "charge": -0.88, "hydrogen_bonds_accepted": 1}, {"atoms": "Ge2–Si3", "group": "SiH₃", "length_ang": 2.408, "bond_order": 0.94, "charge": 0.39}, {"atoms": "Ge2–Si4", "group": "SiH₃", "length_ang": 2.412, "bond_order": 0.92, "charge": 0.37}, {"atoms": "Ge2–O7", "group": "O", "length_ang": 1.763, "bond_order": 0.94, "charge": -1.02, "hydrogen_bonds_accepted": 2}]}], "barrier": {"at_25_C_kJ_per_mol": {"ωB97M-V": 126.2, "PBE0-D3(BJ)": 109.7, "r²SCAN-D4": 74.3, "LC-ωPBE-D3(BJ)": 154.1, "ωB97M-V in C-PCM": 115.7}, "range_over_the_methods_kJ_per_mol": 79.8, "that_range_as_percent_of_ωB97M-V's_barrier": 63, "by_ωB97M-V_it_runs": "from the separate reactants to saddle 1", "its_parts_by_ωB97M-V_kJ_per_mol": {"energy_in_a_vacuum": -6.2, "the_continuum": 66.0, "zero_point_energy": 5.7, "thermal_enthalpy": -3.5, "minus_T_times_entropy": 64.3}, "the_same_rise_by_the_structures'_B3LYP-D4_kJ_per_mol": 113.6}, "rates": [{"celsius": 25, "barrier_by_ωB97M-V_kJ_per_mol": 126.2, "log10_of_the_rate_per_second_with_1_mol_per_L_of_etchant": {"ωB97M-V": -9.3, "PBE0-D3(BJ)": -6.4, "r²SCAN-D4": -0.2, "LC-ωPBE-D3(BJ)": -14.2, "ωB97M-V in C-PCM": -7.5}, "log10_of_the_dilute_rate_constant_from_the_separate_reactants_by_ωB97M-V_L_per_mol_s": -9.3}, {"celsius": 80, "barrier_by_ωB97M-V_kJ_per_mol": 137.7, "log10_of_the_rate_per_second_with_1_mol_per_L_of_etchant": {"ωB97M-V": -7.5, "PBE0-D3(BJ)": -5.0, "r²SCAN-D4": 0.2, "LC-ωPBE-D3(BJ)": -11.6, "ωB97M-V in C-PCM": -5.9}}], "another_path": {"mechanism": "oxidation in several steps", "points": ["the reactants' complex", {"point": "held point 1", "what": "No lower saddle was found for this part, in which Ge2–O6 forms. In its place this is the structure relaxed with Ge2–O6 held apart, from which DFT falls to the bonded side when it's let go.", "force_left_on_that_bond_eV_per_ang": 0.11, "energy_without_thermal_terms_by_ωB97M-V_kJ_per_mol": -25.9, "centre": "Ge2", "centre's_charge": 0.49, "centre's_neighbours": [{"atoms": "Ge2–H5", "group": "H, which leaves", "length_ang": 1.549, "bond_order": 0.93, "charge": -0.1}, {"atoms": "Ge2–O1", "group": "OH", "length_ang": 1.85, "bond_order": 0.72, "charge": -0.9, "hydrogen_bonds_accepted": 0, "angle_from_the_leaving_atom": 106}, {"atoms": "Ge2–Si3", "group": "SiH₃", "length_ang": 2.398, "bond_order": 0.96, "charge": 0.42, "angle_from_the_leaving_atom": 111}, {"atoms": "Ge2–Si4", "group": "SiH₃", "length_ang": 2.393, "bond_order": 0.98, "charge": 0.43, "angle_from_the_leaving_atom": 112}, {"atoms": "Ge2–O6", "group": "O(O)", "length_ang": 3.456, "bond_order": 0, "charge": -0.58, "hydrogen_bonds_accepted": 2, "angle_from_the_leaving_atom": 88}]}, {"point": "intermediate 1", "what": "an adduct", "molecules": "GeSi₂H₉O₃⁻ + 3 H₂O", "energy_without_thermal_terms_by_ωB97M-V_kJ_per_mol": -42.0, "centre": "Ge2", "centre's_charge": 0.5, "centre's_neighbours": [{"atoms": "Ge2–H5", "group": "H, which leaves", "length_ang": 1.549, "bond_order": 0.92, "charge": -0.11}, {"atoms": "Ge2–O1", "group": "OH", "length_ang": 1.91, "bond_order": 0.6, "charge": -0.95, "hydrogen_bonds_accepted": 0, "angle_from_the_leaving_atom": 99}, {"atoms": "Ge2–Si3", "group": "SiH₃", "length_ang": 2.389, "bond_order": 0.97, "charge": 0.41, "angle_from_the_leaving_atom": 116}, {"atoms": "Ge2–Si4", "group": "SiH₃", "length_ang": 2.388, "bond_order": 0.97, "charge": 0.42, "angle_from_the_leaving_atom": 118}, {"atoms": "Ge2–O6", "group": "O(O)", "length_ang": 2.418, "bond_order": 0.2, "charge": -0.53, "hydrogen_bonds_accepted": 2, "angle_from_the_leaving_atom": 79}]}, {"point": "saddle 2", "what": "Between the two ends of its descents, H5–O6 forms, Ge2–H5 breaks and O6–O7 breaks.", "unstable_mode_per_cm": "861i", "that_mode_mostly_changes": ["H5–O6"], "energy_without_thermal_terms_by_ωB97M-V_kJ_per_mol": 62.3, "centre": "Ge2", "centre's_charge": 0.59, "centre's_neighbours": [{"atoms": "Ge2–H5", "group": "H, which leaves", "length_ang": 1.656, "bond_order": 0.58, "charge": -0.02}, {"atoms": "Ge2–O1", "group": "OH", "length_ang": 1.93, "bond_order": 0.57, "charge": -0.88, "hydrogen_bonds_accepted": 1, "angle_from_the_leaving_atom": 93}, {"atoms": "Ge2–Si3", "group": "SiH₃", "length_ang": 2.399, "bond_order": 0.95, "charge": 0.41, "angle_from_the_leaving_atom": 127}, {"atoms": "Ge2–Si4", "group": "SiH₃", "length_ang": 2.398, "bond_order": 0.95, "charge": 0.42, "angle_from_the_leaving_atom": 110}, {"atoms": "Ge2–O6", "group": "O(O)", "length_ang": 2.021, "bond_order": 0.46, "charge": -0.58, "hydrogen_bonds_accepted": 1, "angle_from_the_leaving_atom": 49}], "other_changing_bonds": [{"atoms": "H5–O6", "length_ang": 1.559, "bond_order": 0.27}, {"atoms": "O6–O7", "length_ang": 1.771, "bond_order": 0.62}]}, "the products' complex"], "barrier_at_25_C_kJ_per_mol": {"ωB97M-V": 129.3, "PBE0-D3(BJ)": 119.6, "r²SCAN-D4": 84.1, "LC-ωPBE-D3(BJ)": 157.8, "ωB97M-V in C-PCM": 126.7}}, "rival_saddles": [{"between_the_same_states_as": "saddle 1", "point": "saddle 3", "what": "Between the two ends of its descents, Ge2–O6 forms, H5–O6 forms, Ge2–H5 breaks and O6–O7 breaks.", "unstable_mode_per_cm": "799i", "that_mode_mostly_changes": ["H5–O6", "Ge2–H5"], "energy_without_thermal_terms_by_ωB97M-V_kJ_per_mol": 82.8, "centre": "Ge2", "centre's_charge": 0.48, "centre's_neighbours": [{"atoms": "Ge2–H5", "group": "H, which leaves", "length_ang": 1.686, "bond_order": 0.58, "charge": 0.08}, {"atoms": "Ge2–O1", "group": "OH", "length_ang": 1.84, "bond_order": 0.74, "charge": -0.86, "hydrogen_bonds_accepted": 1, "angle_from_the_leaving_atom": 106}, {"atoms": "Ge2–Si3", "group": "SiH₃", "length_ang": 2.405, "bond_order": 0.95, "charge": 0.43, "angle_from_the_leaving_atom": 108}, {"atoms": "Ge2–Si4", "group": "SiH₃", "length_ang": 2.403, "bond_order": 0.96, "charge": 0.43, "angle_from_the_leaving_atom": 111}, {"atoms": "Ge2–O6", "group": "O(O)", "length_ang": 2.821, "bond_order": 0.17, "charge": -0.62, "hydrogen_bonds_accepted": 2, "angle_from_the_leaving_atom": 15}], "other_changing_bonds": [{"atoms": "H5–O6", "length_ang": 1.263, "bond_order": 0.35}, {"atoms": "O6–O7", "length_ang": 1.805, "bond_order": 0.61}]}], "net_reaction": {"about": "That bond's reaction with the neutral reagent, between separate molecules in the continuum with no explicit water, each at 1 mol/L but for water, which is pure. The path's own products may differ from these, as by taking up water. Against eight measured equilibria, ωB97M-V's net reactions are 28 kJ/mol (109%) too favourable for the four in which HF replaces a borate's OH, and 6 (47%) off on average for the rest.", "smiles": "OO + [OH][GeH]([SiH3])[SiH3] >> O + [OH][Ge]([OH])([SiH3])[SiH3]", "energy_without_thermal_terms_by_ωB97M-V_kJ_per_mol": -389.4}, "starts_in_the_search": 10648, "series": ["Ge–H, with OH or SiH₃ on the centre, in which what changes is the number of SiH₃ groups on the centre", "M(OH)–H with two M′H₃ groups, in which what changes is the elements M and M′", "Ge(SiH₃)₂(OH)–H with each etchant"], "structures_ang": {"the separate cluster": ["O -0.062 -1.923 1.148", "Ge 0.509 -0.267 0.570", "Si -1.205 1.333 1.089", "Si 1.058 -0.444 -1.761", "H -0.868 -2.200 0.685", "H 1.766 -0.060 1.440", "H -2.443 0.994 0.341", "H -0.759 2.695 0.695", "H -1.500 1.316 2.546", "H -0.163 -0.792 -2.533", "H 1.589 0.853 -2.253", "H 2.079 -1.503 -1.968"], "the reactants' complex": ["O -0.071 -0.614 -1.434", "Ge 0.517 -1.436 0.101", "Si 0.537 -3.790 -0.364", "Si 2.676 -0.517 0.602", "H -0.513 -1.094 1.202", "O -2.001 1.583 1.150", "O -2.976 2.678 1.201", "O 1.066 1.897 -1.704", "O -2.579 0.308 -0.999", "O 0.232 2.829 0.777", "H -1.014 -0.314 -1.321", "H 1.457 -4.069 -1.498", "H 1.003 -4.546 0.828", "H -0.827 -4.254 -0.730", "H 3.352 -1.405 1.584", "H 2.566 0.845 1.183", "H 3.497 -0.460 -0.634", "H -3.471 2.484 2.014", "H 0.795 2.270 -0.832", "H 0.688 0.986 -1.685", "H -2.780 0.973 -1.674", "H -2.369 0.843 -0.143", "H -0.644 2.327 0.949", "H 0.857 2.476 1.426"], "saddle 1": ["O -1.375 -0.778 0.191", "Ge -0.386 0.687 0.915", "Si -1.879 1.422 2.644", "Si 1.642 -0.435 1.557", "H 0.346 2.207 0.530", "O -1.527 0.856 -1.981", "O -0.558 1.608 -0.749", "O 1.470 -1.685 -2.743", "O 1.659 1.067 -2.239", "O 0.104 -2.854 -0.589", "H -1.682 -0.431 -0.680", "H -1.186 2.340 3.587", "H -3.020 2.153 2.028", "H -2.423 0.272 3.414", "H 2.405 0.453 2.475", "H 2.483 -0.709 0.362", "H 1.379 -1.720 2.258", "H -2.285 1.462 -1.933", "H 0.991 -2.087 -1.984", "H 1.531 -0.726 -2.533", "H 2.425 1.246 -1.673", "H 0.874 1.303 -1.681", "H -0.487 -2.107 -0.280", "H -0.502 -3.544 -0.896"], "the products' complex": ["O 1.171 0.848 -0.552", "Ge 0.350 -0.025 0.866", "Si 0.054 1.757 2.458", "Si 1.823 -1.838 1.467", "H -1.619 -1.908 -2.390", "O -0.920 -2.160 -1.769", "O -1.200 -0.658 0.312", "O -2.856 1.162 -0.489", "O -0.714 2.631 -1.544", "O 1.469 -1.109 -2.518", "H 1.351 0.201 -1.275", "H -0.474 1.209 3.735", "H -0.917 2.754 1.935", "H 1.342 2.445 2.739", "H 3.178 -1.334 1.818", "H 1.952 -2.785 0.327", "H 1.282 -2.580 2.637", "H -1.064 -1.569 -0.943", "H -2.220 0.442 -0.137", "H -3.226 1.581 0.302", "H 0.008 2.037 -1.233", "H -1.525 2.194 -1.197", "H 0.606 -1.549 -2.294", "H 2.149 -1.747 -2.255"], "held point 1": ["O -2.098 -1.829 -3.018", "Ge -1.060 -1.569 -1.509", "Si 1.171 -1.063 -2.227", "Si -2.237 0.184 -0.384", "H -1.108 -2.900 -0.718", "O 1.038 -0.304 0.929", "O 2.440 -0.621 1.210", "O -0.419 2.779 2.478", "O 1.108 2.169 0.219", "O 0.012 0.116 3.284", "H -1.708 -2.497 -3.602", "H 1.420 0.399 -2.221", "H 2.193 -1.751 -1.396", "H 1.335 -1.551 -3.625", "H -3.697 0.007 -0.607", "H -1.830 1.503 -0.931", "H -1.963 0.148 1.071", "H 2.695 -1.152 0.436", "H 0.077 2.688 1.632", "H -0.325 1.884 2.875", "H 0.700 2.232 -0.656", "H 1.086 1.171 0.455", "H 0.733 0.044 3.926", "H 0.438 -0.087 2.379"], "intermediate 1": ["O -1.764 -2.394 -2.312", "Ge -0.629 -1.454 -1.097", "Si 1.070 -0.552 -2.514", "Si -2.288 0.039 -0.247", "H -0.192 -2.635 -0.195", "O 0.678 -0.300 0.579", "O 1.812 -1.121 0.983", "O 0.145 2.931 2.478", "O 1.644 2.122 0.244", "O -0.407 0.205 2.921", "H -1.278 -3.109 -2.750", "H 0.931 0.928 -2.578", "H 2.434 -0.873 -2.021", "H 0.951 -1.074 -3.904", "H -3.354 0.243 -1.265", "H -1.696 1.361 0.077", "H -2.924 -0.508 0.980", "H 1.458 -2.026 0.909", "H 0.679 2.778 1.666", "H -0.104 2.017 2.744", "H 1.335 2.433 -0.620", "H 1.294 1.179 0.322", "H 0.201 -0.166 3.577", "H 0.002 -0.022 2.025"], "saddle 2": ["O 1.286 -1.787 1.044", "Ge 0.015 -0.374 0.704", "Si -0.274 -0.952 -1.606", "Si -1.760 -0.828 2.251", "H 1.011 0.794 1.328", "O -0.011 1.637 0.507", "O -1.165 2.648 -0.380", "O 2.260 1.724 -1.195", "O 3.446 -0.710 -0.264", "O -3.069 0.769 -0.459", "H 1.509 -1.838 1.987", "H -1.342 -1.979 -1.732", "H 0.979 -1.535 -2.157", "H -0.648 0.224 -2.429", "H -2.709 -1.831 1.701", "H -1.177 -1.388 3.502", "H -2.502 0.411 2.595", "H -0.695 2.655 -1.229", "H 1.464 1.796 -0.622", "H 2.691 0.895 -0.894", "H 3.648 -1.290 -1.014", "H 2.710 -1.168 0.219", "H -2.366 1.480 -0.464", "H -3.301 0.649 -1.391"], "saddle 3": ["O 0.180 -0.440 -1.691", "Ge 0.517 -1.073 0.004", "Si -0.013 -3.419 -0.007", "Si 2.773 -0.414 0.502", "H -0.583 -0.307 1.027", "O -1.476 0.582 1.123", "O -2.792 1.694 1.659", "O 1.175 2.171 -1.733", "O -2.438 0.378 -1.342", "O 0.113 2.692 0.797", "H -0.777 -0.201 -1.753", "H 0.857 -4.137 -0.975", "H 0.194 -3.985 1.351", "H -1.433 -3.596 -0.405", "H 3.315 -1.323 1.544", "H 2.810 0.981 1.003", "H 3.601 -0.525 -0.727", "H -3.373 0.992 1.991", "H 0.833 2.418 -0.842", "H 0.864 1.244 -1.835", "H -2.559 1.272 -1.694", "H -2.135 0.508 -0.389", "H -0.473 1.887 0.938", "H 0.820 2.601 1.453"]}, "run_times": ["search by a learned potential (OrbMol-v2) plus a model of solvation, 2 runs (24 atoms): 278 to 857 s each on 32 vCPUs (AMD EPYC).", "convergence of saddles, with the descents to their ends, by B3LYP-D4 in C-PCM water, in PySCF, 4 runs (24 atoms): 615 to 906 s each on 8 vCPUs (AMD EPYC, Intel Xeon).", "relaxation of the lowest candidates by B3LYP-D4 in C-PCM water, in PySCF, 4 runs (24 atoms): 160 to 1,564 s each on 8 vCPUs (AMD EPYC, Intel Xeon).", "vibrations by B3LYP-D4 in C-PCM water, in PySCF, 8 runs (13 to 24 atoms): 110 to 1,161 s each on 16 vCPUs (AMD EPYC, Intel Xeon).", "def2-TZVPD single points in PySCF, in four functionals in SMD water, and in ωB97M-V also in C-PCM and a vacuum, 13 runs (3 to 24 atoms): 18 to 1,081 s each on 4 vCPUs (AMD EPYC, Intel Xeon).", "search by a learned potential (OrbMol-v2) plus a model of solvation, 4 runs (12 to 13 atoms): 15 to 329 s each on 16 vCPUs (AMD EPYC).", "relaxation of the lowest candidates by B3LYP-D4 in C-PCM water, in PySCF, 6 runs (3 to 13 atoms): 17 to 139 s each on 4 vCPUs (AMD EPYC).", "vibrations by B3LYP-D4 in C-PCM water, in PySCF, 5 runs (3 to 12 atoms): 7 to 249 s each on 4 vCPUs (AMD EPYC).", "search by a learned potential (OrbMol-v2) plus a model of solvation, with no result as it stopped with an error: 42 s on 16 vCPUs (Intel Xeon).", "search by a learned potential (OrbMol-v2) plus a model of solvation, 2 runs (3 to 4 atoms): 10 to 60 s each on 4 vCPUs (AMD EPYC)."]}